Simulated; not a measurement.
{"formula": "CaPd2SiAs", "space_group": "I4mm", "property": "electric field gradients and quadrupole couplings", "method": {"name": "r²SCAN", "program": "dft", "known_error": "In our tests on 74 crystals, 83 quadrupole couplings of various elements lay typically 10% from the measured ones, and within 25% four times in five, though small ones can be far off."}, "notes": ["The gradients are for atoms at rest. Vzz is the tensor's principal value of largest size. A coupling is the size of eQVzz/h, for the isotope's tabulated quadrupole moment Q (Stone, IAEA, INDC(NDS)-0833, 2021)."], "caution": "Some of these results are doubtful; see the notes after them.", "structure": {"cell": {"a": 4.197, "c": 10.195}, "sites": [["Ca", "2a", 0, 0, 0], ["Pd", "4b", 0, 0.5, 0.2437], ["Si", "2a", 0, 0, 0.6259], ["As", "2a", 0, 0, 0.3942]], "relaxed_in": "r²SCAN", "starting_structure": "a calculated one from the Open Quantum Materials Database"}, "values": {"sites": {"Ca": {"Vzz_1e21_V_per_m2": -0.18, "asymmetry": 0.0, "isotope": "43Ca", "quadrupole_coupling_size_MHz": 0.173, "highest_NQR_line_MHz": 0.037}, "Pd": {"Vzz_1e21_V_per_m2": null}, "Si": {"Vzz_1e21_V_per_m2": 1.33, "asymmetry": 0.0}, "As": {"Vzz_1e21_V_per_m2": 7.82, "asymmetry": 0.0, "Vzz_axis": "along c (towards a neighbouring Si)", "isotope": "75As", "quadrupole_coupling_size_MHz": 58.8, "highest_NQR_line_MHz": 29.4}}}, "ground_state": {"method": "r²SCAN", "program": "dft", "energy_above_hull_meV_per_atom": 74, "magnetic_order": "none"}, "notes_on_the_results": {"notes": ["In 10²¹ V/m², Vzz comes out as −2.81 (asymmetry 0.21) at Pd. That isn't given as a value, since it's what is left of large parts that cancel, on which our codes have disagreed.", "By Löwdin's projections, As's p orbital along the axis of Vzz holds 1.12 electrons, and the two across it 1.35 each on average. These counts move charge from anions to cations, so they compare only between sites with like neighbours, and to about 0.03 electron. In our tests such counts followed large changes of a gradient, but not always those of about 10%.", "At Ca and Si, a coarser mesh of k-points may change the gradient by up to a quarter, or by 0.04 × 10²¹ V/m² where it is small."]}, "run_times": {"this_property": ["r²SCAN single point with electric field gradients, 2 runs (5 atoms): 26 s (2,025 k-points) and 49 s (4,608 k-points) on 4 vCPUs (AMD EPYC).", "r²SCAN single point (5 atoms, 972 k-points): 17 s on 4 vCPUs (AMD EPYC).", "Together these used 6.1 vCPU-minutes."]}}